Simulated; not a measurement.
{"material": "amorphous SiO₂/largely crystalline HfO₂ with an oxide layer of 75% Tl and 25% Ti", "family": "dipole layers between amorphous silica and largely crystalline hafnia", "design": {"dopant": "Tl", "codopant": "Ti", "share": 25}, "added_cations_1e14_per_cm2": {"Ti": 1.81, "Tl": 5.44}, "method": "Learned potentials made this structure. NEP89 quenched the two films, and PET-MAD relaxed them, and then, with every mass set to 25 u, melted the middle of the stack at 5000 K, held it at 3200 K for 4.5 ps, cooled it to 1400 K in 9 ps and then to 100 K, and relaxed it. r²SCAN at 500 eV (PAW, Γ point, dipole correction) then relaxed it for up to 12 steps, towards 0.12 eV/Å. Atoms tagged 0 stayed where the potentials put them, and those tagged 2 moved as one body. The undoped stacks' and crystalline oxides' values were calculated beforehand in the DFT code, with the same PAW files. A threshold shift is the vacuum step of a blank, which is the same stack with a layer of HfO₂, less this stack's.", "check_against_measurements": "This method missed its check: for six elements, differences between mean shifts were 0.32 V off, where 0.25 was allowed and predicting no change gives 0.44. That supports a large change's direction, and not its size. The other quantities are unchecked. Measured with Ti alone, in other stacks: about +0.25 V for 1 nm of its oxide (Maeng et al., Applied Physics Letters 96, 082905, 2010). No measured shift was compared for Tl.", "limits": "There is no silicon channel, gate metal or fixed charge, and the layer was put at the interface by hand. The potentials have no explicit long-range electrostatics. PET-MAD's energies favour large dipoles more than r²SCAN's do, so it probably exaggerates differences between layers. The slab's free faces can set its gap. The melt's height is fixed by an assumed volume for each oxide, which the added thickness mostly repeats.", "note": "This is one small glass. Its step scatters from glass to glass by 0.6 to 1.2 V, depending on the layer, so only the mean of many is a prediction. A state's shares are as the DFT code divides it among the atoms, and another division would give other shares.", "zero_of_the_shifts": "The blank only adds HfO₂ to HfO₂, which should shift nothing, yet its vacuum step lies 0.26 ± 0.05 V from that of the stack with no layer, for an unknown cause. So the zero of these shifts is unsure by about that much, and those from the blank were mostly more negative than the measured ones.", "threshold_shift_of_all_cells_V": {"mean": -0.962, "standard_error": 0.072, "cells": 125, "mean_from_the_stack_with_no_layer": -0.69}, "r2SCAN": {"vacuum_step_hafnia_less_silica_eV": 0.032, "slab_gap_eV": 2.613, "highest_filled_state_shares": {"O": 0.91, "Si": 0.0, "Hf": 0.05, "Tl": 0.04, "Ti": 0.0}, "lowest_empty_state_shares": {"O": 0.21, "Si": 0.02, "Hf": 0.0, "Tl": 0.02, "Ti": 0.76}, "threshold_shift_V": -0.579, "largest_force_left_eV_per_angstrom": 0.105, "dopants": {"Ti": {"effective_coordination_number": 3.1, "oxygen_bond_angstrom": 1.786, "share_of_its_oxygens_on_Si": 0.57, "share_of_its_oxygens_on_Hf": 0.14}, "Tl": {"effective_coordination_number": 3.29, "oxygen_bond_angstrom": 2.631, "share_of_its_oxygens_on_Si": 0.5, "share_of_its_oxygens_on_Hf": 0.5}}, "Si_O_Si_bridges": 42, "oxygens_on_one_Si": 12, "O_O_bonds": 0}, "structure_from_the_learned_potentials": {"cell_angstrom": [10.5, 10.5, 29.0], "elements": "O O Si Si O O O O O Si O O O Si Si Si O O Si O Si O O Si O Si O Si O O O O O O O Si Si O Si O Si Si Si O O O Si Si O Si O O O O Si O O Si O O O O O O Si O O O O O Si O Hf O O O O Hf Hf Hf O O O O O Hf O Hf O Hf O O O O Hf Hf O O Hf O O O Hf Hf Hf O O O O Hf O O Hf O O Hf Hf O O O O O O O O Hf O Hf O O O O Hf O O O Hf Hf O Hf O O Hf O O Tl O Tl Tl Ti Tl O O O O Tl O Ti Tl", "tags": "010111000101001111101011001110110110000000100001010000011011101101010011221212221111212121112222121211121222112221121122122111121112122122211212111111111111111", "positions_angstrom": [[4.548, 9.423, 6.188], [9.862, 3.498, 9.283], [1.286, 8.733, 8.797], [0.694, 2.627, 9.599], [2.395, 10.405, 12.374], [5.538, 1.427, 16.164], [8.358, 1.677, 8.358], [8.595, 7.397, 7.651], [8.01, 4.345, 7.463], [4.499, 5.724, 10.073], [7.079, 8.586, 5.698], [2.018, 3.571, 9.69], [4.397, 6.359, 8.575], [4.321, 5.8, 7.078], [3.921, 9.919, 12.866], [0.384, 0.227, 18.713], [3.946, 8.371, 13.2], [9.892, 9.374, 12.45], [8.634, 9.028, 11.514], [0.946, 1.65, 8.34], [9.358, 7.417, 9.079], [2.76, 8.645, 8.109], [6.152, 1.158, 9.714], [1.953, 0.5, 10.946], [8.089, 6.135, 5.472], [7.242, 4.876, 6.119], [5.024, 10.299, 11.704], [3.452, 2.775, 9.64], [2.319, 8.67, 18.48], [6.336, 0.711, 5.216], [3.429, 6.27, 11.026], [0.704, 2.977, 16.739], [6.229, 2.314, 7.255], [0.409, 1.128, 14.765], [6.09, 5.843, 10.605], [0.662, 1.818, 6.729], [0.393, 9.435, 6.122], [3.767, 2.085, 8.19], [6.037, 2.273, 5.658], [2.039, 2.406, 6.153], [8.977, 3.139, 7.927], [6.831, 1.205, 8.256], [4.149, 0.881, 15.592], [0.237, 0.528, 5.823], [6.647, 10.227, 7.635], [4.456, 2.57, 5.517], [3.451, 2.866, 6.772], [6.284, 0.7, 11.277], [1.895, 8.942, 5.68], [7.65, 6.171, 11.146], [9.952, 2.892, 6.644], [6.951, 3.549, 5.146], [3.434, 4.455, 7.055], [9.718, 8.455, 5.529], [8.378, 7.651, 6.064], [3.235, 1.452, 10.542], [4.564, 3.935, 10.125], [3.227, 8.516, 6.535], [0.692, 1.604, 10.897], [6.444, 2.125, 12.054], [2.812, 1.824, 15.661], [3.613, 6.975, 6.208], [7.808, 7.618, 11.903], [4.338, 0.394, 14.076], [6.135, 9.835, 6.138], [7.764, 4.841, 12.065], [0.512, 7.299, 8.973], [8.722, 6.182, 9.931], [0.296, 9.447, 7.735], [5.799, 5.492, 6.512], [1.249, 1.598, 16.087], [9.057, 8.763, 9.95], [1.357, 0.088, 22.324], [5.192, 8.843, 21.845], [5.299, 8.826, 18.711], [10.488, 0.092, 23.797], [9.86, 1.517, 18.799], [9.194, 1.838, 23.424], [1.356, 7.088, 22.323], [9.194, 8.837, 23.427], [9.669, 5.483, 18.096], [6.757, 5.081, 18.166], [4.201, 0.155, 19.917], [7.405, 7.485, 17.628], [5.237, 7.091, 23.803], [5.524, 6.828, 18.092], [8.049, 0.088, 23.853], [2.99, 5.292, 19.797], [2.469, 1.838, 22.04], [8.169, 5.532, 19.57], [6.811, 2.027, 18.36], [7.323, 10.086, 17.612], [10.489, 7.091, 23.798], [8.048, 3.589, 23.851], [3.941, 8.837, 23.428], [6.605, 7.089, 22.329], [4.228, 5.024, 18.068], [10.441, 5.344, 21.84], [2.63, 8.49, 16.488], [7.717, 1.839, 22.041], [9.434, 9.232, 15.207], [7.271, 0.068, 20.201], [5.486, 3.563, 18.733], [1.356, 3.589, 22.324], [3.617, 8.721, 19.997], [8.048, 7.088, 23.854], [5.237, 0.09, 23.802], [7.717, 5.34, 22.04], [1.577, 3.412, 20.067], [3.13, 1.838, 19.954], [7.719, 8.838, 22.041], [5.237, 3.59, 23.803], [3.941, 5.338, 23.429], [9.259, 7.269, 19.734], [4.086, 3.618, 20.256], [3.942, 1.837, 23.43], [5.516, 0.314, 18.044], [4.222, 7.26, 16.507], [10.442, 8.843, 21.841], [5.191, 5.343, 21.846], [1.74, 7.03, 20.287], [10.488, 3.59, 23.796], [2.796, 3.589, 23.851], [1.181, 0.439, 17.271], [6.809, 3.593, 20.294], [8.115, 1.93, 19.856], [9.199, 3.73, 19.845], [6.606, 0.088, 22.33], [4.126, 2.06, 18.253], [4.255, 6.849, 19.773], [3.944, 10.137, 16.654], [2.796, 0.088, 23.852], [0.504, 7.249, 18.653], [10.441, 1.843, 21.838], [2.47, 8.839, 22.037], [1.607, 5.347, 18.368], [9.193, 5.338, 23.426], [6.605, 3.589, 22.329], [5.19, 1.844, 21.845], [0.232, 3.807, 18.528], [10.045, 9.339, 18.717], [2.796, 7.088, 23.85], [7.868, 8.741, 19.125], [2.469, 5.339, 22.039], [0.947, 7.378, 16.715], [1.978, 6.947, 12.67], [5.144, 4.46, 13.118], [9.052, 6.754, 15.678], [8.05, 0.942, 15.846], [6.041, 3.962, 11.845], [9.185, 2.416, 12.948], [6.817, 7.076, 20.134], [1.756, 9.134, 14.8], [7.628, 10.312, 11.53], [1.476, 0.406, 19.963], [5.685, 7.086, 14.193], [1.527, 9.7, 10.073], [0.18, 9.79, 14.204], [2.816, 4.911, 15.96]]}, "structure_after_r2SCAN": {"cell_angstrom": [10.5, 10.5, 29.0], "elements": "O O Si Si O O O O O Si O O O Si Si Si O O Si O Si O O Si O Si O Si O O O O O O O Si Si O Si O Si Si Si O O O Si Si O Si O O O O Si O O Si O O O O O O Si O O O O O Si O Hf O O O O Hf Hf Hf O O O O O Hf O Hf O Hf O O O O Hf Hf O O Hf O O O Hf Hf Hf O O O O Hf O O Hf O O Hf Hf O O O O O O O O Hf O Hf O O O O Hf O O O Hf Hf O Hf O O Hf O O Tl O Tl Tl Ti Tl O O O O Tl O Ti Tl", "tags": "010111000101001111101011001110110110000000100001010000011011101101010011221212221111212121112222121211121222112221121122122111121112122122211212111111111111111", "positions_angstrom": [[4.548, 9.423, 6.188], [9.856, 3.505, 9.271], [1.286, 8.733, 8.797], [0.672, 2.622, 9.605], [2.318, 10.412, 12.383], [5.068, 1.174, 16.373], [8.358, 1.677, 8.358], [8.595, 7.397, 7.651], [8.01, 4.345, 7.463], [4.464, 5.692, 10.066], [7.079, 8.586, 5.698], [2.0, 3.562, 9.679], [4.397, 6.359, 8.575], [4.321, 5.8, 7.078], [3.808, 9.851, 12.867], [-0.122, -0.133, 18.817], [3.794, 8.282, 13.075], [9.741, 9.288, 12.479], [8.514, 8.996, 11.494], [0.946, 1.65, 8.34], [9.348, 7.404, 9.093], [2.76, 8.645, 8.109], [6.122, 1.151, 9.705], [1.901, 0.503, 10.96], [8.089, 6.135, 5.472], [7.242, 4.876, 6.119], [4.947, 10.317, 11.766], [3.427, 2.76, 9.645], [1.805, 8.305, 18.597], [6.336, 0.711, 5.216], [3.36, 6.192, 11.004], [0.281, 2.617, 16.886], [6.229, 2.314, 7.255], [-0.049, 0.807, 14.918], [6.047, 5.808, 10.582], [0.662, 1.818, 6.729], [0.393, 9.435, 6.122], [3.767, 2.085, 8.19], [6.037, 2.273, 5.658], [2.039, 2.406, 6.153], [8.977, 3.139, 7.927], [6.831, 1.205, 8.256], [3.749, 0.567, 15.716], [0.237, 0.528, 5.823], [6.647, 10.227, 7.635], [4.456, 2.57, 5.517], [3.451, 2.866, 6.772], [6.205, 0.696, 11.286], [1.895, 8.942, 5.68], [7.59, 6.151, 11.131], [9.952, 2.892, 6.644], [6.951, 3.549, 5.146], [3.434, 4.455, 7.055], [9.718, 8.455, 5.529], [8.378, 7.651, 6.064], [3.192, 1.435, 10.534], [4.544, 3.907, 10.114], [3.227, 8.516, 6.535], [0.648, 1.604, 10.896], [6.364, 2.113, 12.064], [2.364, 1.435, 15.746], [3.613, 6.975, 6.208], [7.67, 7.608, 11.858], [4.134, 0.185, 14.202], [6.135, 9.835, 6.138], [7.712, 4.836, 12.061], [0.512, 7.299, 8.973], [8.692, 6.172, 9.933], [0.296, 9.447, 7.735], [5.799, 5.492, 6.512], [0.817, 1.241, 16.231], [9.02, 8.749, 9.95], [0.765, -0.295, 22.436], [4.6, 8.46, 21.957], [4.77, 8.445, 18.836], [9.896, -0.291, 23.909], [9.352, 1.155, 18.899], [8.602, 1.455, 23.536], [0.764, 6.705, 22.435], [8.602, 8.454, 23.539], [9.152, 5.103, 18.2], [6.234, 4.708, 18.292], [3.689, -0.234, 20.067], [6.88, 7.111, 17.731], [4.645, 6.708, 23.915], [4.995, 6.45, 18.211], [7.457, -0.295, 23.965], [2.463, 4.913, 19.923], [1.877, 1.455, 22.152], [7.654, 5.168, 19.678], [6.333, 1.656, 18.489], [6.808, 9.71, 17.697], [9.897, 6.708, 23.91], [7.456, 3.206, 23.963], [3.349, 8.454, 23.54], [6.013, 6.706, 22.441], [3.699, 4.653, 18.176], [9.849, 4.961, 21.952], [2.145, 8.161, 16.614], [7.125, 1.456, 22.153], [9.012, 8.825, 15.194], [6.707, -0.307, 20.287], [4.967, 3.181, 18.828], [0.764, 3.206, 22.436], [3.089, 8.342, 20.132], [7.456, 6.704, 23.966], [4.645, -0.293, 23.914], [7.126, 4.956, 22.152], [1.054, 3.047, 20.188], [2.644, 1.457, 20.125], [7.127, 8.455, 22.153], [4.645, 3.207, 23.915], [3.349, 4.955, 23.541], [8.747, 6.904, 19.82], [3.575, 3.248, 20.358], [3.35, 1.454, 23.542], [5.023, -0.063, 18.208], [3.703, 6.911, 16.602], [9.85, 8.46, 21.953], [4.599, 4.96, 21.958], [1.19, 6.649, 20.396], [9.896, 3.207, 23.908], [2.204, 3.206, 23.963], [0.714, 0.06, 17.385], [6.26, 3.196, 20.41], [7.599, 1.564, 19.996], [8.666, 3.358, 19.956], [6.014, -0.296, 22.442], [3.605, 1.654, 18.406], [3.723, 6.471, 19.895], [3.532, 9.773, 16.713], [2.205, -0.295, 23.964], [-0.006, 6.874, 18.744], [9.849, 1.46, 21.95], [1.878, 8.456, 22.149], [1.089, 4.976, 18.476], [8.601, 4.955, 23.538], [6.013, 3.206, 22.441], [4.598, 1.461, 21.957], [-0.286, 3.426, 18.66], [9.53, 8.985, 18.796], [2.204, 6.705, 23.962], [7.351, 8.37, 19.219], [1.877, 4.956, 22.151], [0.462, 7.03, 16.792], [1.821, 6.925, 12.557], [5.107, 4.467, 13.124], [8.579, 6.398, 15.781], [7.516, 0.614, 15.966], [6.0, 3.955, 11.856], [9.073, 2.354, 13.238], [6.293, 6.699, 20.234], [1.39, 8.811, 14.862], [7.541, 10.295, 11.502], [0.95, 0.031, 20.074], [5.4, 7.035, 14.353], [1.504, 9.701, 10.07], [-0.203, 9.486, 14.313], [2.245, 4.651, 16.092]]}, "run_times": ["melt and quench of 2 cells with the learned potential PET-MAD, 64 runs (159 atoms): 1,997 to 5,311 s each on 4 vCPUs (AMD EPYC, Intel Xeon).", "r²SCAN relaxation, 125 runs (159 atoms): 112 to 1,273 s each on 16 vCPUs (AMD EPYC, Intel Xeon).", "HSE06 single point, 4 runs (159 atoms): 459 to 720 s each on 16 vCPUs (AMD EPYC)."]}